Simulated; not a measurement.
{"formula": "Ca2Ag2IrO6", "space_group": "C2/m", "property": "electric field gradients and quadrupole couplings", "method": {"name": "r²SCAN", "program": "dft", "known_error": "These runs use the DFT code's usual PAW data, as the ground state did."}, "notes": ["The gradients are for atoms at rest. Vzz is the tensor's principal value of largest size. A coupling is the size of eQVzz/h, for the isotope's tabulated quadrupole moment Q (Stone, IAEA, INDC(NDS)-0833, 2021). A site's number counts its element's sites in the structure's order.", "Spin–orbit coupling is left out, which can move the gradients at and beside Ir. In our tests it moved some heavy elements' by next to nothing, and Bi's in Bi₂Se₃ by over half.", "The gradients are those of the magnetic state, whose order, uneven filling of the orbitals or slight distortion can give a site a gradient or an asymmetry that the structure's symmetry forbids. Where it makes a site's atoms differ, the largest is given. An NQR line leaves out the hyperfine field of that order, which would split it.", "The gradient at Ir depends on how its open d shell is filled, which spin–orbit coupling, left out here, can change. In our tests on four salts of Fe with nearly degenerate d orbitals, the splittings were mostly 1.6 to 3 times too large.", "The remaining notes are on the crystal's structure and ground state.", "The magnetic orders were compared without spin–orbit coupling, which is strong on Ir, and can change which is lowest.", "r²SCAN can choose the wrong magnetic order, or give one to a crystal that really has none."], "caution": "The crystal's structure or ground state is in some doubt; see the notes after the results.", "structure": {"cell": {"a": 5.746, "b": 10.022, "c": 6.212, "beta": 95.69}, "sites": [["Ag", "4g", 0, 0.1476, 0], ["Ca", "4h", 0, 0.3352, 0.5], ["Ir", "2c", 0, 0, 0.5], ["O", "4i", 0.2952, 0, 0.6652], ["O", "8j", 0.121, 0.1441, 0.3259]], "relaxed_in": "r²SCAN", "starting_structure": "a calculated one from the Alexandria database"}, "values": {"sites": {"Ag": {"Vzz_1e21_V_per_m2": -19.9, "asymmetry": 0.14}, "Ca": {"Vzz_1e21_V_per_m2": 2.8, "asymmetry": 0.06, "isotope": "43Ca", "quadrupole_coupling_size_MHz": 2.77, "highest_NQR_line_MHz": 0.592}, "Ir": {"Vzz_1e21_V_per_m2": -28.9, "asymmetry": 0.21, "Vzz_axis": "towards a neighbouring O", "isotope": "191Ir", "quadrupole_coupling_size_MHz": 571, "highest_NQR_line_MHz": 287}, "O1": {"Vzz_1e21_V_per_m2": 4.75, "asymmetry": 0.4, "isotope": "17O", "quadrupole_coupling_size_MHz": 2.94, "highest_NQR_line_MHz": 0.857}, "O2": {"Vzz_1e21_V_per_m2": 8.72, "asymmetry": 0.57, "isotope": "17O", "quadrupole_coupling_size_MHz": 5.4, "highest_NQR_line_MHz": 1.53}}}, "ground_state": {"method": "r²SCAN", "program": "dft", "energy_above_hull_meV_per_atom": 70, "magnetic_order": "antiferromagnetic"}, "notes_on_the_results": {"notes": ["By Löwdin's projections in the DFT code, Ir's d orbitals hold 6.56 electrons, and dxy + dx²−y² − (dxz + dyz)/2 − dz² is −0.01, with z along the axis of Vzz. These counts move charge from anions to cations, so they compare only between sites with like neighbours, and to about 0.03 electron. A positive imbalance makes Vzz more positive, but uneven p orbitals, which aren't counted, often outweigh it.", "The gradient at Ir is less sure than the known error says.", "The remaining notes are on the crystal's structure and ground state.", "Without a U, the gap in r²SCAN of a compound with moments on an open d shell can be several times too narrow."]}, "run_times": {"this_property": ["r²SCAN single point with electric field gradients (22 atoms, 288 k-points, spin-polarised): 76 s on 16 vCPUs (Intel Xeon).", "r²SCAN single point (22 atoms, 288 k-points, spin-polarised): 90 s on 16 vCPUs (AMD EPYC).", "Together these used 44 vCPU-minutes."]}}